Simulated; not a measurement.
{"formula": "Sr2Sn2Bi", "space_group": "Cmmm", "property": "relaxed structure and formation energy", "method": {"name": "r²SCAN+rVV10", "program": "dft"}, "notes": ["A learned potential took the relaxation's first steps, and DFT finished it. No distortion of lower symmetry was looked for, except any that an order of spins or orbitals brings, so the crystal may be unstable against one.", "The values with spin–orbit coupling rest on a further run, with no atom moved. All the others leave it out.", "The hull is built from a list of measured and predicted phases of these elements, in the same method. Most of those were relaxed by a learned potential and then loosely by DFT, which in a few left the potential's cell as it was.", "Without spin–orbit coupling, which lowers free atoms of Tl, Pb, Bi and Po, the cohesive energy is too high.", "The states at the Fermi level are averaged over about 0.1 eV.", "The formation energy is relative to fcc Sr (ferromagnetic in r²SCAN+rVV10, unlike the real metal; the moments lower that metal by about 8 meV per Sr atom), grey Sn and rhombohedral Bi."], "structure": {"cell": {"a": 4.526, "b": 15.905, "c": 4.6}, "sites": [["Sr", "4i", 0, 0.122, 0], ["Sn", "4j", 0, 0.3039, 0.5], ["Bi", "2c", 0.5, 0, 0.5]], "relaxed_in": "r²SCAN+rVV10", "before_relaxation": {"source": "a calculated one from the Alexandria database", "space_group": "Cmmm", "cell": {"a": 4.611, "b": 16.096, "c": 4.615}, "sites": [["Sr", "4i", 0, 0.1228, 0], ["Sn", "4j", 0, 0.3043, 0.5], ["Bi", "2c", 0.5, 0, 0.5]]}}, "values": {"formation_energy_eV_per_atom": -0.722, "energy_above_hull_meV_per_atom": 63, "cohesive_energy_eV_per_atom": 3.4, "band_gap_eV": 0.0, "states_at_fermi_level_per_eV_per_atom": 0.29, "unenhanced_sommerfeld_coefficient_mJ_per_K2_per_mol_of_atoms": 0.69, "density_g_per_cm3": 6.23, "volume_Å3_per_atom": 33.12, "magnetic_order": "none", "formation_energy_with_spin_orbit_eV_per_atom": -0.722, "band_gap_with_spin_orbit_eV": 0.0, "states_at_fermi_level_with_spin_orbit_per_eV_per_atom": 0.29, "dimensions_of_bonding": 3, "is_polar": false, "nearest_neighbours_Å": {"Sn–Sn": 2.84, "Sn–Bi": 3.12, "Sr–Sn": 3.44}, "neighbours": {"Sr": "6 Sn (4 at 3.44 and 2 at 3.70 Å), 4 Bi at 3.77 Å and 1 Sr at 3.88 Å", "Sn": "2 Sn at 2.84 Å, 1 Bi at 3.12 Å and 6 Sr (4 at 3.44 and 2 at 3.70 Å)", "Bi": "2 Sn at 3.12 Å (180° apart) and 8 Sr at 3.77 Å"}, "lowest_mixture_of_other_formulas": [{"formula": "Sr3Sn4Bi", "space_group": "I4/mcm", "share_of_atoms": 0.8, "formation_energy_eV_per_atom": -0.726, "structure_is_from": "the Materials Project"}, {"formula": "Sr11Bi10", "space_group": "I4/mmm", "share_of_atoms": 0.162, "formation_energy_eV_per_atom": -1.06, "structure_is_from": "the Materials Project"}, {"formula": "Sr2Bi3", "space_group": "Pnna", "share_of_atoms": 0.038, "formation_energy_eV_per_atom": -0.855, "structure_is_from": "the Materials Project"}], "energy_above_that_mixture_meV_per_atom": 63}, "notes_on_the_results": {"notes": ["Another structure of this formula, one from Alexandria in space group P4/mbm, lies 5 meV per atom below the crystal. That structure has a formation energy of −0.727 eV per atom and 33.0 Å³ per atom, and is listed with 10 atoms in its primitive cell. On its own mesh of k-points, that structure's gap is zero in r²SCAN+rVV10.", "No moments survive from a start with parallel spins."], "on_the_method": {"known_error": "On compounds with a large volume per atom in our tests, it missed measured formation enthalpies by 0.06 eV per atom and volumes by 1.7% on average. Its competing phases and elements may have used any of our builds. Put on one zero, their energies agreed within 0.13 meV per atom in nine of ten, but about one magnetic run in fifty ended in another state."}}, "run_times": {"relaxation_and_ground_state": ["The learned potential PET-MAD, first guess at the structure, which DFT may not use (5 atoms): 14 s on 4 vCPUs (AMD EPYC).", "r²SCAN+rVV10 single point, 4 runs (5 atoms): from 7 s (216 k-points, light settings) to 32 s (576 k-points) on 4 vCPUs (Intel Xeon), summing to 72 s.", "r²SCAN+rVV10 relaxation (5 atoms, 216 k-points, 7 steps): 10 s on 16 vCPUs (Intel Xeon).", "r²SCAN+rVV10 single point with band energies (5 atoms, 280 k-points, bands at 262 k-points): 13 s on 16 vCPUs (Intel Xeon).", "r²SCAN+rVV10 single point with density of states (5 atoms, 189 k-points, 1,512-point k-mesh for the density of states): 8 s on 16 vCPUs (Intel Xeon).", "r²SCAN+rVV10+SOC single point with density of states (5 atoms, 189 k-points, 1,512-point k-mesh for the density of states): 20 s on 16 vCPUs (Intel Xeon).", "Together these used 19 vCPU-minutes."]}}